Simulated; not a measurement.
{"formula": "PbMnTeO6", "space_group": "P312", "property": "magnetic ground state among collinear orders", "method": {"name": "r²SCAN+U (U = 1.7 eV on Mn)", "program": "dft", "known_error": "On oxides and halides with a U in our tests, it told rightly whether a magnet has a net moment or is an antiferromagnet in 158 of 184, missed measured ordered moments by 0.3 μB on average, and gave an order to 10 of 11 that really have none. Its competing phases and elements may have used any of our builds. Put on one zero, their energies agreed within 0.13 meV per atom in nine of ten, but about one magnetic run in fifty ended in another state."}, "notes": ["The moments are spins alone, and a site's is that within a sphere whose radius is about 0.4 of its atom's shortest bond.", "The values with spin–orbit coupling rest on a further run, with no atom moved and the spins started along c. All the others leave it out.", "In our tests on oxides, the gap in r²SCAN with a U missed measured ones by 0.5 eV on average, and was about as often too wide as too narrow.", "With spin–orbit coupling a gap in r²SCAN+U is usually too narrow, so it needn't be nearer the real one than the gap without."], "caution": "Some of these results are doubtful; see the notes after them.", "structure": {"cell": {"a": 5.104, "c": 5.441}, "sites": [["Pb", "1a", 0, 0, 0], ["Mn", "1d", "1/3", "2/3", 0.5], ["Te", "1f", "2/3", "1/3", 0.5], ["O", "6l", 0.0032, 0.3818, 0.6968]], "relaxed_in": "r²SCAN+U (U = 1.7 eV on Mn)", "starting_structure": "a calculated one from the Alexandria database"}, "values": {"magnetic_order": "antiferromagnetic", "kind_of_order_is_decided_in_this_method": true, "net_moment_μB_per_formula_unit": 0.0, "site_moments_μB": {"Mn": [2.63, -2.63]}, "with_spin_orbit": {"sizes_of_spin_moments_μB": {"Mn": 2.63}}, "without_it_on_the_same_k_points": {"sizes_of_spin_moments_μB": {"Mn": 2.63}}, "list_of_orders": [{"order": "the ground state's order (spins opposed in 2/3 of the Mn–Mn pairs at 5.10 Å and all at 5.44 Å)", "energy_meV_per_magnetic_atom": -4.0}, {"order": "spins opposed in 2/3 of the Mn–Mn pairs at 5.10 Å and half at 5.44 Å", "energy_meV_per_magnetic_atom": -3.1}, {"order": "spins opposed in 2/3 of the Mn–Mn pairs at 5.10 Å and none at 5.44 Å", "energy_meV_per_magnetic_atom": -2.9}, {"order": "spins opposed in none of the Mn–Mn pairs at 5.10 Å and all at 5.44 Å", "energy_meV_per_magnetic_atom": -0.1}, {"order": "parallel spins", "energy_meV_per_magnetic_atom": 0}]}, "ground_state": {"method": "r²SCAN+U", "program": "dft", "energy_above_hull_meV_per_atom": 0}, "notes_on_the_results": {"notes": ["By their coarse meshes of k-points, the list's energies can be several meV off.", "Spins are opposed in 2/3 of the Mn–Mn pairs at 5.10 Å and in all at 5.44 Å. The spins form alternating (101) layers, 3.4 Å apart.", "This is the lowest state found from six collinear starts. The list's distances and energies, per Mn, are from rougher runs with fewer k-points, on the structure relaxed from parallel spins. With the full k-points, and relaxed only where that promised a gain, this state lies 3.9 meV per Mn below parallel spins. Relaxing this order promised next to no gain, so its structure is the one to which the parallel start relaxed. The list leaves out the state without moments, which lies at +3073."]}}